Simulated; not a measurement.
{"formula": "CsBaCuBr4", "space_group": "P2_1/m", "property": "orbital make-up of the electronic states", "method": {"name": "r²SCAN+rVV10, with Löwdin's projections of the states", "program": "our DFT code", "known_error": "In our tests on 61 crystals, our DFT code and VASP agreed within 0.05 eV on a centre and 1 point on a share nine times in ten, but another choice of orbitals often changes a share by 10 to 60% of itself, and typically moves a centre by 0.1 eV, or by 0.3 for an early metal's d and 0.7 for a metal's p."}, "notes": ["Our DFT code projects the states on free atoms' orbitals, made orthogonal by Löwdin's method, and our own script averages over energy, so counts and shares are approximate.", "A shell's centre is the mean energy of the middle 80% of its filled states, over all its element's atoms, and its marks are the means around their 10% and 90% points. Its count includes its share of the bonds, so a formally empty shell has one too.", "Energies are from the valence-band top, and states are counted down to −12 eV, or −17 for Cs 5p, Ba 5p and Br 4p. A shell may have gaps between its marks, so its centre is a mean and needn't be a level. Weight in a distant band can pull a mark far out, and the centre too.", "The shares of the highest filled and the lowest empty state are means over any states that are degenerate with them. Those within 0.3 eV can differ, since a flatter band nearby can outweigh that state.", "The empty d shell of Ba is projected on for the shares, and not for the counts.", "The empty d shell of Cs isn't projected on, so the other atoms' shares take in part of that weight.", "The d shell of Ba is wide enough to take in part of the neighbours' states, so its weight in the filled states can be too high.", "These states are calculated without spin–orbit coupling, which would split Ba 5p, Br 4p and Cs 5p.", "The remaining notes are on the crystal's structure and ground state.", "r²SCAN binds monovalent Cu in halides too weakly against divalent Cu and the metal, by 0.3 to 0.5 eV for each Cu atom in our tests against measurement. So it makes the real CuCl, CuBr and CuI unstable, and halides with less Cu too stable.", "r²SCAN+rVV10 puts Cu's and Ag's filled d levels too high, so such a compound's gap is typically 1 to 2 eV too narrow, and can close."], "caution": "Some of these results are doubtful; see the notes after them.", "structure": {"cell": {"a": 6.577, "b": 7.492, "c": 10.254, "beta": 114.02}, "sites": [["Cs", "2e", 0.2178, 0.25, 0.4272], ["Ba", "2e", 0.2815, 0.25, 0.9502], ["Cu", "2e", 0.6833, 0.25, 0.7964], ["Br", "2e", 0.8654, 0.25, 0.6383], ["Br", "2e", 0.8847, 0.25, 0.0568], ["Br", "4f", 0.4438, 0.5129, 0.7587]], "relaxed_in": "r²SCAN+rVV10", "starting_structure": "a calculated one from the Alexandria database"}, "values": {"filled_shells": {"Cs 5p": {"electrons_per_atom": 6.0, "centre_eV": -8.23, "lower_mark_eV": -8.3, "upper_mark_eV": -8.2}, "Ba 5p": {"electrons_per_atom": 6.0, "centre_eV": -12.95, "lower_mark_eV": -13.3, "upper_mark_eV": -12.8}, "Cu 3d": {"electrons_per_atom": 9.9, "centre_eV": -0.73, "lower_mark_eV": -3.0, "upper_mark_eV": -0.1}, "Br 4p": {"electrons_per_atom": 5.7, "centre_eV": -3.06, "lower_mark_eV": -4.2, "upper_mark_eV": -1.6}}, "shares_within_0.3_eV_of_the_valence_band_top_percent": {"Cu 3d": 72, "Br 4p": 25, "Ba 5d": 1, "the rest": 2}, "shares_within_0.3_eV_of_the_conduction_band_bottom_percent": {"Ba 5d": 26, "Br 4p": 6, "Cu 3d": 1, "the rest": 66}, "shares_of_the_highest_filled_state_percent": {"Cu 3d": 66, "Br 4p": 32, "Ba 5d": 1, "the rest": 1}, "shares_of_the_lowest_empty_state_percent": {"Ba 5d": 15, "Br 4p": 5, "Cu 3d": 1, "the rest": 80}}, "ground_state": {"method": "r²SCAN+rVV10", "program": "our DFT code", "energy_above_hull_meV_per_atom": 8, "magnetic_order": "none"}, "notes_on_the_results": {"notes": ["The highest energy at which Cs 5p holds most of the states is −8.14 eV, and the next band begins 3.15 eV above that. The highest energy at which Ba 5p holds most of the states is −12.69 eV, and the next band begins 4.35 eV above that.", "The rest of the states lies in shells that aren't named, such as most elements' outer s, or in no orbital, as between the atoms. At the conduction-band bottom it is so large that the named shells are a poor description. Most metals' empty p shells aren't projected on, so their neighbours' counts and shares take in part of that weight."]}, "run_times": {"this_property": ["Our DFT code, r²SCAN+rVV10 single point with density of states, 2 runs (14 atoms, 48 k-points, 432-point k-mesh for the density of states): 49 to 51 s each on 16 vCPUs (Intel Xeon).", "Of these, the runs added for the analysis of the shells (methods run: r²SCAN+rVV10) used 13 vCPU-minutes.", "Of these, the runs added for the analysis of the band edges (methods run: r²SCAN+rVV10) used 14 vCPU-minutes.", "A calculation may also rest on runs that weren't added for it."]}}